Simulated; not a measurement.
{"step": "WO2Cl2* + Si(CH3)3* → WO2Cl* + SiCl(CH3)3*", "face": "W(110)", "about": "Part of a network of reactions for the thermal atomic layer deposition of W on itself. The slab was cut from the crystal at rev-vdW-DF2's lattice (a = 3.172 Å), and is 6.7 Å thick, with its lowest 50% of atoms held. In rev-vdW-DF2's tests of this slab with Cl, CO and an adatom, a finer k-mesh than the energies' moved an energy of adsorption by up to 0.04 eV (2.1%), a wider cell (where the site was the same) by 0.010 eV (0.5%), and more held layers by 0.02 eV (0.8%), where the percentages are of those energies' mean size.", "method": "Plane-wave PAW DFT in our DFT code. rev-vdW-DF2 made the structures and vibrations, from starts that learned potentials proposed, and r²SCAN+rVV10, optB88-vdW and RPBE are single points on those structures. optB88-vdW is close kin to rev-vdW-DF2, so their agreement shows little, and RPBE has no dispersion, so it binds large fragments too weakly. A star marks what is adsorbed. Each fragment is alone in its cell on a clean face, where a film that grows is crowded and rough. Energies are electronic, with no zero-point energy unless they say so. The slab is W64, with its lowest 32 atoms held, in a cell of 1.14 nm² by 27.5 Å, with a dipole correction. Its k-mesh is 3×3 for structures and 3×3 for energies, which are extrapolated from a Gaussian smearing of 0.2 eV. Each energy had a search for lower electronic states. rev-vdW-DF2's also tested for a magnet, and the other methods have spin only where it found one. Wavenumbers are with the slab held still, so by the reduced mass the stretch of a bond to one of its atoms is too low, by up to about half where that atom is much the lighter. Reactants and products are each at their lowest found, and apart, from runs that aren't among those timed here. For a metal complex that any cycle doses, a whole silane, H2, O2, O3 and N2O, that is only among the forms in which it lands from the gas. Atoms count as bonded within 1.22 times the sum of their covalent radii plus 0.1 Å, and hollows of different stacking aren't told apart.", "search": "The learned potential PET-MAD began 36 scans and 80 guesses with the bonds half made, and refined the lowest, which it also tried at 24 other places. Another learned potential climbed from 32 copies of the lowest tops. DFT tried 2 of the lowest paths, and a lower one may exist. Moves between sites and conformers are taken to be faster than the step. One calculator jumped between all these structures, which is the likely cause of any warning on its trajectory's energy.", "known_errors": ["Against 15 barriers of small molecules on Ru, Rh, Ir and NiAl, derived from measurements (three are those of functionals that match molecular beams, one of them RPBE), the mean absolute error was 0.41 eV (46% of the mean size) in rev-vdW-DF2, 0.50 (55%) in r²SCAN+rVV10, 0.35 (39%) in optB88-vdW and 0.16 (18%) in RPBE. On average rev-vdW-DF2 put the 7 from the gas 0.56 eV (77%) too low, the 5 splittings on the surface 0.29 eV (31%) too low and the 3 recombinations 0.28 eV (22%) too high. In rev-vdW-DF2, 29 differences between them of over 0.2 eV (0.87 on average) were 58% off, and 86% had the right sign. So rev-vdW-DF2 missed our pass mark (0.2 eV and 25%, with differences under 50% off and 85% right in sign). RPBE met it. Trends between faces are barely tested. No measured case had a halogen, a precursor or a large ligand, or was on Mo or a silicide.", "In all 26 whole reactions that were checked against tabulated enthalpies (of metal halides, carbonyls and RuO₄), all four methods put the way from the gaseous precursor to the film too far uphill, by a mean 1.6 to 1.9 eV a molecule (47% to 57% of the mean size). Their spread doesn't show this error, and how it's shared among the steps is unknown.", "A random 162 steps were searched again on PET-MAD alone, about three times as hard and from another seed. In rev-vdW-DF2 its top was over 0.1 eV lower (about 14% of a typical barrier) in 24, and that much higher in 11. Only 10 of the lower ones were converged saddles that lead to the products, and those were at most 0.5 eV lower.", "As a test of the program alone, VASP made r²SCAN+rVV10 single points on the same structures for 1099 steps of smaller fragments without spin. Its barriers differed from our DFT code's by a mean 0.004 eV (0.6% of their mean size), and by at most 0.03."], "outcome": "The top is a saddle that was converged on DFT's forces, with a negative curvature along its mode. DFT relaxations from its two sides gave the structures before and after it. Those could stop at 0.05 eV/Å, so either may be a shelf and no true minimum. The W–Cl distance is already 3.19 Å in the minimum before this saddle, which is past what counts as a bond. ", "top_above_the_reactants_eV": {"rev-vdW-DF2": 1.71, "r²SCAN+rVV10": 1.95, "optB88-vdW": 1.58, "RPBE": 1.44, "range": "0.51 eV, 31% of their mean size (0.37 eV without RPBE)"}, "reaction_energy_eV": {"rev-vdW-DF2": 0.85, "r²SCAN+rVV10": 1.04, "optB88-vdW": 0.68, "RPBE": 0.16, "range": "0.88 eV, 129% of their mean size (0.36 eV without RPBE)", "signs": "agree"}, "rates": {"about": "By transition-state theory, at kT/h over the highest in free energy of the top and the two sides, with no tunnelling, diffusion or count of equivalent paths. Where two fragments meet, a constant is per site, and is to be multiplied by both coverages. The adsorbate's atoms vibrate harmonically on a rigid slab, with imaginary modes and those under 50 cm⁻¹ raised to that, which understates the entropy of what is loosely bound.", "°C": [200, 300, 400], "forward": {"rev-vdW-DF2_zero_point_change_to_the_top_eV": 0.02, "rev-vdW-DF2_prefactor_over_the_top_at_300_°C_per_s": "1.9e+14", "log10_rate_constant_per_s": {"rev-vdW-DF2": [-4.2, -0.9, 1.4], "r²SCAN+rVV10": [-6.7, -3.0, -0.4], "optB88-vdW": [-2.8, 0.3, 2.4], "RPBE": [-1.3, 1.5, 3.4], "range": [5.4, 4.5, 3.8], "range_without_RPBE": [3.9, 3.3, 2.8]}}, "backward": {"rev-vdW-DF2_zero_point_change_to_the_top_eV": -0.01, "rev-vdW-DF2_prefactor_over_the_top_at_300_°C_per_s": "2.1e+12", "log10_rate_constant_per_s": {"rev-vdW-DF2": [3.2, 4.8, 5.9], "r²SCAN+rVV10": [2.7, 4.4, 5.6], "optB88-vdW": [2.9, 4.5, 5.7], "RPBE": [-1.2, 1.1, 2.8], "range": [4.4, 3.7, 3.1], "range_without_RPBE": [0.5, 0.4, 0.3]}}}, "in_rev-vdW-DF2": {"apart": {"WO2Cl2*": "W to 3 W; Cl to 1 W; Cl to 2 W; O to 1 W (×2)", "Si(CH3)3*": "Si to 3 W; C to 1 W (×2); H to 1 W (×2)", "WO2Cl*": "W to 4 W; O to 1 W; O to 3 W", "SiCl(CH3)3*": "Cl to 1 W"}, "along_the_path": {"before": {"eV_against_the_top_on_the_structures_mesh": -1.89, "parting_W1–Cl3_Å": 3.19, "forming_Cl3–Si10_Å": 4.29, "bonded": "W to 3 W; Cl to 3 W; O to 2 W; O to 1 W; C to 1 W (×2); Si to 3 W"}, "top": {"eV_against_the_top_on_the_structures_mesh": 0.0, "parting_W1–Cl3_Å": 3.29, "forming_Cl3–Si10_Å": 2.53, "bonded": "W to 3 W; Cl to 3 W; O to 2 W; O to 1 W"}, "after": {"eV_against_the_top_on_the_structures_mesh": -0.62, "parting_W1–Cl3_Å": 4.01, "forming_Cl3–Si10_Å": 2.17, "bonded": "W to 3 W; Cl to 1 W; O to 2 W; O to 1 W"}}, "at_the_top": {"bonds_to_the_slab_Å": {"W1–W(s)": [2.69, 2.7, 2.87], "Cl3–W(s)": [2.52, 2.63, 2.9], "O4–W(s)": [2.15, 2.16], "O5–W(s)": [2.06]}, "own_bonds_Å": {"W1–Cl2": 2.29, "W1–O4": 1.93, "W1–O5": 1.82, "Cl3–Si10": 2.53, "C6–Si10": 1.86, "Si10–C11": 1.86, "Si10–C15": 1.87}, "bader_charge_e": -1.4, "bader_charges_e": {"W1": 1.42, "Cl2": -0.57, "Cl3": -0.66, "O4": -1.1, "O5": -1.0, "C6": -0.77, "Si10": 2.5, "C11": -0.76, "C15": -0.72}, "work_function_eV": {"clean": 5.02, "with_it": 4.03}, "d_band_centre_of_the_bonded_atoms_when_clean_eV": 0.0, "largest_move_of_a_slab_atom_Å": 0.14, "wavenumbers_cm-1": "172i 21 39 52 55 68 75 86 91 92 142 148 165 167 182 197 201 209 218 223 253 265 360 386 410 549 593 658 673 682 714 731 750 802 838 854 1219 1235 1243 1371 1379 1385 1390 1402 1412 2883 2912 2931 2950 2988 3006 3023 3028 3033", "structure_Å": "W1 0.00 0.00 2.20; Cl2 -1.45 -0.08 3.98; Cl3 -0.91 3.16 2.09; O4 0.95 -1.60 1.69; O5 1.44 1.11 2.15; C6 -3.17 6.14 3.44; H7 -3.57 6.40 4.44; H8 -2.35 6.84 3.21; H9 -3.98 6.28 2.70; Si10 -2.58 4.38 3.53; C11 -3.91 3.09 3.71; H12 -4.23 3.08 4.77; H13 -3.55 2.08 3.46; H14 -4.79 3.31 3.08; C15 -1.30 4.26 4.90; H16 -0.98 3.22 5.07; H17 -1.75 4.65 5.82; H18 -0.41 4.86 4.67; W(s) -1.29 1.09 0.09; W(s) -0.41 -1.51 0.01; W(s) 1.53 1.20 0.10; W(s) -2.24 3.74 0.03; W(s) 0.57 3.74 -0.01; W(s) 2.38 -1.53 0.09"}}, "notes": ["SiCl(CH3)3* is taken as it lands from the gas, with no full bond from its Si to the slab. A form with one may be much lower, and may be the one in which it lands on another face."], "doubts": ["Some of these results are doubtful; see the notes after them."], "notes_on_the_results": {"doubts": ["WO2Cl2* has a pose 0.30 eV lower in rev-vdW-DF2 that counts as broken, though its W–Cl distance is only 3.27 Å, so its energy depends on where a bond is taken to end."]}, "run_times": ["a search for a fragment's poses with the learned potential PET-MAD (69 atoms): 701 s on 16 vCPUs (Intel Xeon).", "a search for a step's saddles with the learned potential PET-MAD (82 atoms): 3,455 s on 16 vCPUs (AMD EPYC).", "rev-vdW-DF2 search for a saddle and its ends in our DFT code, with the learned potential PET-MAD choosing the steps, 4 runs (82 atoms): 1,632 to 3,864 s each on 16 vCPUs (AMD EPYC, Intel Xeon).", "rev-vdW-DF2 relaxation of a slab in our DFT code (64 atoms): 78 s on 16 vCPUs (Intel Xeon).", "rev-vdW-DF2 single point on a slab in our DFT code, with a search for lower electronic states, 3 runs (64 to 82 atoms): 57 to 382 s each on 16 vCPUs (AMD EPYC, Intel Xeon).", "r²SCAN+rVV10 single point on a slab in our DFT code, with a search for lower electronic states, 2 runs (64 to 82 atoms): 232 to 249 s each on 16 vCPUs (AMD EPYC, Intel Xeon).", "optB88-vdW single point on a slab in our DFT code, with a search for lower electronic states, 2 runs (64 to 82 atoms): 48 to 136 s each on 16 vCPUs (AMD EPYC, Intel Xeon).", "RPBE single point on a slab in our DFT code, with a search for lower electronic states, 2 runs (64 to 82 atoms): 58 to 64 s each on 16 vCPUs (AMD EPYC, Intel Xeon).", "searches for saddles and their ends with a learned potential, and not DFT (82 atoms): 32 s on one shared H100.", "rev-vdW-DF2 force constants of an adsorbate by finite differences in our DFT code, 3 runs (82 atoms): 1,210 to 1,672 s each on 16 vCPUs (AMD EPYC)."]}